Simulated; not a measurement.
{"material": "amorphous SiO₂/largely crystalline HfO₂ with an oxide layer of 50% In and 50% Sr", "family": "dipole layers between amorphous silica and largely crystalline hafnia", "design": {"dopant": "Sr", "codopant": "In", "share": 50}, "added_cations_1e14_per_cm2": {"In": 3.63, "Sr": 3.63}, "method": "Learned potentials made this structure. NEP89 quenched the two films, and PET-MAD relaxed them, and then, with every mass set to 25 u, melted the middle of the stack at 5000 K, held it at 3200 K for 4.5 ps, cooled it to 1400 K in 9 ps and then to 100 K, and relaxed it. r²SCAN at 500 eV (PAW, Γ point, dipole correction) then relaxed it for up to 12 steps, towards 0.12 eV/Å. Atoms tagged 0 stayed where the potentials put them, and those tagged 2 moved as one body. The undoped stacks' and crystalline oxides' values were calculated beforehand in the DFT code, with the same PAW files. A threshold shift is the vacuum step of a blank, which is the same stack with a layer of HfO₂, less this stack's.", "check_against_measurements": "This method missed its check: for six elements, differences between mean shifts were 0.32 V off, where 0.25 was allowed and predicting no change gives 0.44. That supports a large change's direction, and not its size. The other quantities are unchecked. No measured shift was compared for In. Measured with Sr alone, in other stacks: the most negative of five caps of unknown dose (Kirsch et al., Applied Physics Letters, 2008), whose shifts were 0.25 to 0.6 V in size (Sivasubramani et al., VLSI Symposium 2007).", "limits": "There is no silicon channel, gate metal or fixed charge, and the layer was put at the interface by hand. The potentials have no explicit long-range electrostatics. PET-MAD's energies favour large dipoles more than r²SCAN's do, so it probably exaggerates differences between layers. The slab's free faces can set its gap. The melt's height is fixed by an assumed volume for each oxide, which the added thickness mostly repeats.", "note": "This is one small glass. Its step scatters from glass to glass by 0.6 to 1.2 V, depending on the layer, so only the mean of many is a prediction. A state's shares are as the DFT code divides it among the atoms, and another division would give other shares.", "zero_of_the_shifts": "The blank only adds HfO₂ to HfO₂, which should shift nothing, yet its vacuum step lies 0.26 ± 0.05 V from that of the stack with no layer, for an unknown cause. So the zero of these shifts is unsure by about that much, and those from the blank were mostly more negative than the measured ones.", "threshold_shift_of_all_cells_V": {"mean": -0.814, "standard_error": 0.07, "cells": 127, "mean_from_the_stack_with_no_layer": -0.549}, "r2SCAN": {"vacuum_step_hafnia_less_silica_eV": -0.397, "slab_gap_eV": 2.813, "highest_filled_state_shares": {"Si": 0.0, "O": 0.93, "Hf": 0.04, "Sr": 0.02, "In": 0.0}, "lowest_empty_state_shares": {"Si": 0.07, "O": 0.56, "Hf": 0.01, "Sr": 0.03, "In": 0.33}, "threshold_shift_V": -1.129, "largest_force_left_eV_per_angstrom": 0.085, "dopants": {"In": {"effective_coordination_number": 4.71, "oxygen_bond_angstrom": 2.137, "share_of_its_oxygens_on_Si": 0.65, "share_of_its_oxygens_on_Hf": 0.41}, "Sr": {"effective_coordination_number": 5.71, "oxygen_bond_angstrom": 2.537, "share_of_its_oxygens_on_Si": 0.57, "share_of_its_oxygens_on_Hf": 0.43}}, "Si_O_Si_bridges": 41, "oxygens_on_one_Si": 14, "O_O_bonds": 0}, "structure_from_the_learned_potentials": {"cell_angstrom": [10.5, 10.5, 29.0], "elements": "Si Si O O Si O Si O Si Si O O O O O O Si O O Si O O Si O O O O O Si O O O O Si O O Si Si O O Si O Si Si O O Si Si O O O O O O Si O O O O O O O Si O O Si O Si Si O O Si O O O Hf Hf O Hf Hf O Hf Hf O O O O O O Hf O O O O O O O O O Hf Hf O O O Hf Hf O O O Hf O O O O Hf O Hf O O Hf Hf O Hf Hf Hf Hf O O O O O Hf O Hf O O O O O Hf O O O Hf O Sr Sr O O In O O O O In O O Sr In O Sr In", "tags": "101011110001111000100001101100000001100111100011101010011100011000010001112212221112122122111221222121121112122221211122121121211122221121211122111111111111111111", "positions_angstrom": [[10.463, 4.881, 11.036], [3.743, 7.962, 6.218], [10.242, 9.048, 16.414], [6.683, 7.696, 8.114], [6.519, 3.392, 15.355], [1.24, 7.88, 9.522], [8.038, 9.733, 11.118], [2.697, 5.609, 9.191], [7.82, 4.75, 7.272], [2.595, 2.684, 7.548], [5.491, 1.182, 6.385], [2.696, 10.394, 12.048], [6.158, 6.528, 13.1], [4.725, 8.584, 11.963], [6.919, 9.831, 9.892], [7.615, 5.301, 8.79], [2.109, 6.927, 8.528], [10.08, 1.79, 8.384], [6.172, 6.835, 10.519], [6.416, 6.373, 8.998], [4.412, 10.348, 8.347], [3.906, 3.559, 7.867], [4.159, 0.345, 6.81], [8.271, 0.604, 11.971], [7.327, 8.677, 12.16], [9.396, 4.462, 7.108], [4.948, 0.354, 13.488], [4.887, 0.55, 10.897], [6.806, 7.455, 6.502], [1.114, 6.364, 7.396], [6.284, 1.548, 8.881], [2.072, 2.208, 8.984], [2.573, 7.153, 5.366], [4.028, 4.717, 8.988], [5.128, 5.672, 8.335], [0.071, 3.775, 9.847], [10.1, 7.823, 9.644], [6.64, 1.864, 7.316], [7.368, 5.939, 6.246], [1.519, 5.044, 11.566], [1.726, 1.199, 12.008], [9.593, 4.184, 12.229], [9.2, 7.818, 16.242], [9.496, 8.738, 6.574], [3.752, 9.564, 5.918], [1.523, 3.654, 6.874], [4.318, 10.152, 12.186], [0.559, 2.274, 9.539], [4.094, 4.243, 10.606], [0.493, 5.216, 5.178], [7.25, 3.133, 13.889], [6.892, 3.44, 7.039], [2.639, 2.528, 11.767], [9.544, 8.254, 8.135], [1.056, 6.641, 5.804], [9.906, 6.32, 10.386], [9.39, 8.964, 10.578], [0.568, 1.284, 10.829], [3.296, 7.754, 7.783], [2.926, 1.389, 6.657], [8.011, 1.134, 6.918], [8.296, 7.627, 17.658], [2.856, 4.174, 11.832], [10.473, 7.84, 5.621], [5.292, 7.533, 5.886], [9.605, 1.288, 6.89], [10.063, 10.273, 6.508], [5.598, 0.213, 9.473], [0.107, 3.94, 6.17], [7.954, 8.522, 6.032], [10.096, 2.412, 5.782], [6.076, 7.635, 11.944], [0.362, 0.653, 18.009], [8.447, 5.83, 19.748], [1.868, 3.99, 22.004], [8.588, 0.489, 23.386], [7.088, 2.231, 18.406], [4.586, 7.494, 21.811], [3.341, 0.491, 23.396], [6.002, 2.24, 22.286], [2.902, 7.851, 18.457], [1.434, 9.218, 17.837], [1.795, 2.205, 18.468], [9.838, 3.993, 21.8], [8.518, 2.23, 19.885], [9.837, 0.492, 21.804], [4.637, 2.244, 23.762], [5.381, 9.253, 19.978], [4.587, 0.494, 21.808], [0.754, 5.741, 22.286], [8.391, 3.986, 18.038], [6.827, 4.947, 15.871], [9.412, 1.636, 14.983], [9.836, 7.492, 21.801], [1.867, 7.493, 22.006], [5.572, 0.747, 18.201], [9.885, 2.243, 23.76], [7.445, 9.242, 23.81], [7.444, 5.737, 23.815], [6.787, 9.306, 18.174], [6.002, 9.241, 22.288], [1.963, 5.502, 16.31], [5.839, 3.984, 18.23], [2.194, 2.241, 23.822], [9.634, 7.527, 19.658], [9.553, 0.414, 19.611], [3.251, 5.67, 19.761], [2.195, 9.242, 23.821], [0.499, 9.253, 19.983], [3.339, 7.491, 23.398], [7.116, 0.491, 21.994], [4.587, 3.998, 21.81], [1.867, 0.491, 22.008], [2.15, 9.847, 16.065], [0.754, 2.24, 22.29], [3.194, 2.314, 20.004], [7.025, 5.629, 18.334], [5.778, 5.689, 20.131], [9.886, 9.237, 23.76], [8.591, 7.487, 23.387], [9.661, 4.0, 19.696], [7.444, 2.238, 23.809], [4.372, 0.655, 19.751], [4.452, 7.35, 19.649], [0.753, 9.24, 22.289], [1.8, 5.764, 18.298], [7.117, 3.991, 21.996], [0.575, 3.995, 18.24], [5.816, 7.31, 18.189], [2.846, 0.27, 18.507], [7.114, 7.489, 22.002], [3.339, 3.991, 23.397], [9.886, 5.738, 23.757], [8.59, 3.988, 23.385], [0.491, 5.734, 20.159], [1.847, 2.306, 16.23], [4.636, 5.742, 23.772], [6.144, 9.509, 16.395], [2.194, 5.742, 23.817], [4.393, 3.963, 19.651], [8.195, 8.306, 15.021], [5.761, 2.27, 20.175], [4.638, 9.243, 23.767], [6.0, 5.738, 22.294], [9.42, 6.271, 15.682], [4.254, 0.489, 16.057], [5.312, 2.713, 12.527], [3.162, 3.794, 17.987], [7.052, 2.242, 16.347], [0.654, 0.632, 15.474], [0.838, 1.295, 13.337], [8.401, 9.133, 19.824], [4.909, 3.057, 15.178], [8.105, 0.426, 18.124], [3.118, 3.993, 15.629], [0.428, 7.296, 18.093], [0.513, 2.231, 20.132], [7.424, 0.04, 14.688], [7.538, 6.404, 14.552], [3.502, 4.383, 13.272], [9.97, 3.957, 16.084], [9.299, 2.227, 12.974]]}, "structure_after_r2SCAN": {"cell_angstrom": [10.5, 10.5, 29.0], "elements": "Si Si O O Si O Si O Si Si O O O O O O Si O O Si O O Si O O O O O Si O O O O Si O O Si Si O O Si O Si Si O O Si Si O O O O O O Si O O O O O O O Si O O Si O Si Si O O Si O O O Hf Hf O Hf Hf O Hf Hf O O O O O O Hf O O O O O O O O O Hf Hf O O O Hf Hf O O O Hf O O O O Hf O Hf O O Hf Hf O Hf Hf Hf Hf O O O O O Hf O Hf O O O O O Hf O O O Hf O Sr Sr O O In O O O O In O O Sr In O Sr In", "tags": "101011110001111000100001101100000001100111100011101010011100011000010001112212221112122122111221222121121112122221211122121121211122221121211122111111111111111111", "positions_angstrom": [[10.475, 4.886, 11.01], [3.743, 7.962, 6.218], [10.351, 8.976, 16.12], [6.683, 7.696, 8.114], [6.613, 3.316, 15.088], [1.243, 7.885, 9.513], [8.013, 9.711, 11.055], [2.697, 5.605, 9.173], [7.82, 4.75, 7.272], [2.595, 2.684, 7.548], [5.491, 1.182, 6.385], [2.662, 10.359, 11.925], [6.088, 6.545, 13.071], [4.648, 8.541, 11.855], [6.924, 9.799, 9.803], [7.615, 5.301, 8.79], [2.109, 6.927, 8.528], [10.08, 1.79, 8.384], [6.172, 6.812, 10.509], [6.416, 6.373, 8.998], [4.412, 10.348, 8.347], [3.906, 3.559, 7.867], [4.159, 0.345, 6.81], [8.253, 0.598, 11.855], [7.251, 8.699, 12.098], [9.396, 4.462, 7.108], [4.925, 0.31, 13.373], [4.883, 0.521, 10.84], [6.806, 7.455, 6.502], [1.114, 6.364, 7.396], [6.284, 1.548, 8.881], [2.072, 2.208, 8.984], [2.573, 7.153, 5.366], [4.028, 4.717, 8.988], [5.128, 5.672, 8.335], [0.064, 3.776, 9.821], [10.104, 7.813, 9.638], [6.64, 1.864, 7.316], [7.368, 5.939, 6.246], [1.536, 5.042, 11.501], [1.716, 1.177, 11.925], [9.62, 4.199, 12.205], [9.353, 7.718, 15.93], [9.496, 8.738, 6.574], [3.752, 9.564, 5.918], [1.523, 3.654, 6.874], [4.273, 10.111, 12.097], [0.558, 2.281, 9.526], [4.105, 4.216, 10.568], [0.493, 5.216, 5.178], [7.33, 3.099, 13.608], [6.892, 3.44, 7.039], [2.624, 2.511, 11.684], [9.544, 8.254, 8.135], [1.056, 6.641, 5.804], [9.912, 6.312, 10.354], [9.373, 8.928, 10.574], [0.54, 1.254, 10.77], [3.296, 7.754, 7.783], [2.926, 1.389, 6.657], [8.011, 1.134, 6.918], [8.422, 7.483, 17.316], [2.854, 4.151, 11.765], [10.473, 7.84, 5.621], [5.292, 7.533, 5.886], [9.605, 1.288, 6.89], [10.063, 10.273, 6.508], [5.61, 0.195, 9.442], [0.107, 3.94, 6.17], [7.954, 8.522, 6.032], [10.096, 2.412, 5.782], [6.016, 7.635, 11.912], [0.487, 0.544, 17.63], [8.573, 5.666, 19.362], [1.98, 3.828, 21.61], [8.7, 0.326, 22.992], [7.206, 2.068, 18.048], [4.698, 7.332, 21.416], [3.453, 0.329, 23.001], [6.114, 2.078, 21.891], [3.019, 7.662, 18.078], [1.579, 9.058, 17.486], [1.917, 2.078, 18.114], [9.951, 3.831, 21.405], [8.634, 2.065, 19.513], [9.95, 0.329, 21.409], [4.749, 2.082, 23.368], [5.492, 9.087, 19.594], [4.699, 0.332, 21.413], [0.867, 5.579, 21.891], [8.525, 3.811, 17.653], [6.972, 4.85, 15.63], [9.438, 1.58, 14.848], [9.948, 7.33, 21.406], [1.979, 7.33, 21.611], [5.703, 0.575, 17.851], [9.997, 2.081, 23.366], [7.557, 9.08, 23.415], [7.557, 5.574, 23.42], [6.879, 9.155, 17.82], [6.114, 9.079, 21.893], [1.944, 5.354, 15.99], [5.969, 3.821, 17.861], [2.307, 2.079, 23.427], [9.727, 7.381, 19.276], [9.667, 0.264, 19.226], [3.378, 5.521, 19.419], [2.308, 9.079, 23.426], [0.608, 9.105, 19.581], [3.452, 7.329, 23.003], [7.229, 0.328, 21.6], [4.699, 3.836, 21.416], [1.979, 0.329, 21.613], [2.244, 9.708, 15.72], [0.866, 2.078, 21.895], [3.325, 2.171, 19.611], [7.151, 5.463, 17.94], [5.904, 5.533, 19.743], [9.998, 9.075, 23.366], [8.703, 7.325, 22.992], [9.769, 3.838, 19.315], [7.556, 2.076, 23.414], [4.488, 0.502, 19.383], [4.586, 7.181, 19.267], [0.866, 9.078, 21.894], [1.907, 5.646, 17.983], [7.229, 3.829, 21.601], [0.706, 3.835, 17.906], [5.942, 7.14, 17.807], [2.958, 0.09, 18.17], [7.226, 7.326, 21.608], [3.452, 3.828, 23.002], [9.998, 5.576, 23.363], [8.702, 3.826, 22.99], [0.61, 5.597, 19.764], [1.992, 2.165, 15.927], [4.749, 5.579, 23.377], [6.184, 9.313, 16.061], [2.306, 5.579, 23.422], [4.527, 3.82, 19.275], [8.34, 8.232, 14.731], [5.881, 2.114, 19.789], [4.751, 9.081, 23.372], [6.112, 5.576, 21.899], [9.561, 6.191, 15.322], [4.313, 0.377, 15.782], [5.327, 2.642, 12.367], [3.29, 3.696, 17.62], [7.06, 2.082, 16.005], [0.674, 0.521, 15.298], [0.847, 1.289, 13.245], [8.507, 8.991, 19.463], [5.015, 3.04, 14.866], [8.229, 0.262, 17.716], [3.206, 3.906, 15.361], [0.518, 7.154, 17.7], [0.624, 2.059, 19.756], [7.508, -0.049, 14.494], [7.65, 6.333, 14.314], [3.511, 4.374, 13.181], [10.218, 3.933, 15.721], [9.274, 2.214, 12.876]]}, "run_times": ["melt and quench of 2 cells with the learned potential PET-MAD, 64 runs (162 atoms): 3,182 to 5,678 s each on 4 vCPUs (AMD EPYC, Intel Xeon).", "r²SCAN relaxation, 128 runs (162 atoms): 132 to 921 s each on 16 vCPUs (AMD EPYC, Intel Xeon).", "HSE06 single point, 4 runs (162 atoms): 503 to 770 s each on 16 vCPUs (AMD EPYC)."]}